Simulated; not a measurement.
{"formula": "Bi4Se3", "space_group": "R-3m", "property": "phonon-limited electrical resistivity", "method": {"name": "An attempt at harmonic phonons and their coupling to the electrons by linear response in PBEsol, with spin–orbit coupling, and then at the Boltzmann equation, whose result our own script scales to the converged plasma energy", "program": "dft"}, "notes": ["The DFT code relaxed the crystal again in PBEsol, where its volume is 3.5% smaller and its cell's proportions change by 3%. Linear response gave its harmonic phonons and their coupling to the electrons, with spin–orbit coupling, on a mesh that stands for a supercell 16 Å wide. The electrons' smearing of 0.4 eV, with which the phonons were calculated, can hide a weak charge-density wave. For the sums over the Fermi surface, the phonons and their coupling were interpolated onto a much denser mesh.", "The second relaxation and the linear response have no dispersion forces.", "The second relaxation has no spin–orbit coupling.", "It's in PBEsol since the DFT code's linear response in r²SCAN doesn't take spin–orbit coupling."], "caution": "Some of these results are doubtful; see the notes after them.", "structure": {"cell": {"a": 4.269, "c": 40.779}, "sites": [["Bi", "6c", 0, 0, 0.1456], ["Bi", "6c", 0, 0, 0.2879], ["Se", "3a", 0, 0, 0], ["Se", "6c", 0, 0, 0.4156]], "relaxed_in": "r²SCAN+rVV10", "starting_structure": "a measured one from the Crystallography Open Database"}, "values": {"resistivity_300K_microohm_cm": null}, "ground_state": {"method": "r²SCAN+rVV10", "program": "dft", "energy_above_hull_meV_per_atom": 5, "magnetic_order": "none"}, "notes_on_the_results": {"notes": ["No value is given. It is a semimetal or a poor metal, with a plasma energy of 1.3 eV in PBEsol, whose few carriers depend too much on the functional and the mesh.", "The run's numbers follow all the same. They may be far off.", "By the Boltzmann equation, phonons give a perfect crystal 46.7 μΩ cm at 300 K, as the inverse of its mean conductivity. It is 41.5 in the plane of a and b, and 62.6 along c.", "Carriers, in PBEsol: a plasma energy of 1.33 eV, 0.06 states per eV per atom at the Fermi level, and a root mean square speed of 0.57 × 10⁶ m/s. The plasma energy is a root mean square over directions. It is 1.39 in the plane of a and b, and 1.20 along c.", "Scattering: λ = 0.07, and λ_tr = 0.07 with each collision counted by how much it turns the current. Half of λ_tr comes from phonons under 11.3 meV. The lifetime, by Drude's formula, is 59.5 fs.", "In μΩ cm, the resistivity is 1207 λ_tr over the square of the plasma energy in eV, times 0.99 for how fully 300 K excites the phonons, and times 1.03 for the rest: the current favours the states that scatter least, and the bands change within kT of the Fermi level. With only the temperature and the phonons' excitation changed, as in Ziman's formula, it rises by 0.342% per K at 300 K, and falls to 10 μΩ cm at 77 K, where that formula errs high. Half of the resistivity at 77 K comes from phonons under 7.7 meV.", "The mean free path, weighted by the current, is 36.3 nm. A square wire 8 nm wide along a, the best of three directions at right angles, would have 180 μΩ cm, if its walls scatter every electron diffusely. That isn't converged, so it isn't among the values.", "By Drude's formula, the resistivity is scaled from the plasma energy on the Fermi surface's mesh to the converged one. The mean free path isn't scaled, and its change with the mesh isn't given. With an eighth of the points on the mesh for the Fermi surface, the resistivity comes out 16% higher, and changes by up to 16% along single directions, and the wire's differs by 113%. The density of states on the mesh for the Fermi surface is 11% below the converged one, so λ is probably about as much too low. The figure that is given for the states at the Fermi level is the converged one, and not the mesh's. The phonons' own mesh wasn't refined. At q = (0, 0, 1.5) and q = (0.5, 0, 0.5) in the reciprocal axes of the cell that is given, where a distortion would double the primitive cell, the phonons are merely interpolated, so an instability there could be missed. Plainly interpolated, some phonons would be imaginary, and only their correction on a finer mesh of k-points makes them real, so λ is rougher than usual.", "The remaining notes are on the crystal's structure and ground state.", "The ground state's bands, in r²SCAN+rVV10, touch or overlap only slightly, and that functional can close a real gap."], "on_the_method": {"known_error": "In our tests on 16 heavy metals it gave 0.6 to 1.3 times the measured resistivities, and typically 0.85 times. Those runs had passed the checks that this one failed."}}, "run_times": {"this_property": ["PBEsol single point (7 atoms, 64 k-points): 6 s on 4 vCPUs (AMD EPYC).", "PBEsol relaxation, 2 runs (7 atoms): 11 s (100 k-points, 7 steps) and 11 s (196 k-points, 6 steps) on 4 vCPUs (AMD EPYC).", "PBEsol relaxation (7 atoms, 432 k-points, 6 steps): 10 s on 16 vCPUs (AMD EPYC).", "PBEsol+SOC DFPT electron–phonon coupling with its ground state, Boltzmann resistivity and Eliashberg equations (7 atoms, 128 k-points, 16-point q-mesh, 3,456-point fine k- and q-mesh): 5.9 h on 60 vCPUs (Intel Xeon).", "Together these used 354 vCPU-hours."]}}